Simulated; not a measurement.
{"formula": "C14H16FeN2O6", "space_group": "P2_1/c", "property": "magnetic ground state among collinear orders", "method": {"name": "r²SCAN+rVV10", "program": "dft", "known_error": "On insulators without a U in our tests, it told rightly whether a magnet has a net moment or is an antiferromagnet in 124 of 135, missed measured ordered moments by 0.4 μB on average, and gave an order to 9 of 22 that really have none. Its competing phases and elements may have used one too. Put on one zero, their energies agreed within 0.13 meV per atom in nine of ten, but about one magnetic run in fifty ended in another state."}, "notes": ["The moments are spins alone, and a site's is that within a sphere whose radius is about 0.4 of its atom's shortest bond.", "A label such as O3 counts that element's sites, in the structure's order.", "Without a U, the gap in r²SCAN+rVV10 of a compound with moments on an open d shell can be several times too narrow."], "caution": "Some of these results are doubtful; see the notes after them.", "structure": {"cell": {"a": 9.113, "b": 8.41, "c": 11.056, "beta": 124.83}, "sites": [["N", "4e", 0.2579, 0.0696, 0.0554], ["H", "4e", 0.0183, 0.1542, 0.2004], ["H", "4e", 0.0899, 0.5151, 0.7872], ["H", "4e", 0.1504, 0.1779, 0.8548], ["H", "4e", 0.1754, 0.0441, 0.64], ["H", "4e", 0.2792, 0.7044, 0.3438], ["H", "4e", 0.3014, 0.0426, 0.5648], ["H", "4e", 0.3898, 0.5335, 0.7611], ["H", "4e", 0.4413, 0.2283, 0.4113], ["Fe", "2a", 0, 0, 0], ["C", "4e", 0.1456, 0.6676, 0.0241], ["C", "4e", 0.2615, 0.5298, 0.1231], ["C", "4e", 0.2735, 0.153, 0.9602], ["C", "4e", 0.4085, 0.6668, 0.3714], ["C", "4e", 0.408, 0.0346, 0.1873], ["C", "4e", 0.4223, 0.5797, 0.2707], ["C", "4e", 0.437, 0.2045, -0.0071], ["O", "4e", 0.0895, 0.0583, 0.2172], ["O", "4e", 0.0962, 0.6672, 0.8914], ["O", "4e", 0.1028, 0.7277, 0.5797]], "relaxed_in": "r²SCAN+rVV10", "starting_structure": "a measured one from the Crystallography Open Database"}, "values": {"magnetic_order": "ferromagnetic", "kind_of_order_is_decided_in_this_method": false, "net_moment_μB_per_formula_unit": 4.0, "magnetisation_T": 0.13, "site_moments_μB": {"Fe": 3.54, "O3": 0.03}, "list_of_orders": [{"order": "spins opposed in none of the Fe–Fe pairs at 6.95 Å and all at 8.59 Å", "energy_meV_per_magnetic_atom": -0.5}, {"order": "spins opposed in half of the Fe–Fe pairs at 6.95 Å and half at 8.59 Å", "energy_meV_per_magnetic_atom": -0.4}, {"order": "spins opposed in all of the Fe–Fe pairs at 6.95 Å and none at 8.59 Å", "energy_meV_per_magnetic_atom": -0.4}, {"order": "parallel spins", "energy_meV_per_magnetic_atom": 0}]}, "ground_state": {"method": "r²SCAN+rVV10", "program": "dft", "energy_above_hull_meV_per_atom": 154}, "notes_on_the_results": {"notes": ["By their coarse meshes of k-points, the list's energies can be several meV off.", "The lowest orders that were compared lie within 1 meV per magnetic atom of each other, so in this method the crystal would order only below about 10 K, if at all, unless other pairs of spins couple more strongly.", "The magnetic order is undecided, since the lowest states are too close to rank with confidence. One of them has opposed spins and no net moment, and the values are for another.", "No state is clearly lower than this one, of those found from six collinear starts. The list's distances and energies, per Fe, are from rougher runs with fewer k-points, on the structure relaxed from parallel spins. With the full k-points, and relaxed only where that promised a gain, the best other state lies 0.5 meV per Fe lower. That is so slight that parallel spins are shown by convention. The gap depends on the order: in r²SCAN+rVV10 and on the same k-points, another state, with opposed spins and no net moment, has a gap that is 0.09 eV wider. The list leaves out further states, from +0.1 up."]}}